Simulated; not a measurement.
{"material": "amorphous SiO₂/largely crystalline HfO₂ with an oxide layer of 75% Li and 25% Ba", "family": "dipole layers between amorphous silica and largely crystalline hafnia", "design": {"dopant": "Li", "codopant": "Ba", "share": 25}, "added_cations_1e14_per_cm2": {"Ba": 1.81, "Li": 5.44}, "method": "Learned potentials made this structure. NEP89 quenched the two films, and PET-MAD relaxed them, and then, with every mass set to 25 u, melted the middle of the stack at 5000 K, held it at 3200 K for 4.5 ps, cooled it to 1400 K in 9 ps and then to 100 K, and relaxed it. r²SCAN at 500 eV (PAW, Γ point, dipole correction) then relaxed it for up to 12 steps, towards 0.12 eV/Å. Atoms tagged 0 stayed where the potentials put them, and those tagged 2 moved as one body. The undoped stacks' and crystalline oxides' values were calculated beforehand in the DFT code, with the same PAW files. A threshold shift is the vacuum step of a blank, which is the same stack with a layer of HfO₂, less this stack's.", "check_against_measurements": "This method missed its check: for six elements, differences between mean shifts were 0.32 V off, where 0.25 was allowed and predicting no change gives 0.44. That supports a large change's direction, and not its size. The other quantities are unchecked. No measured shift was compared for Ba. No measured shift was compared for Li.", "limits": "There is no silicon channel, gate metal or fixed charge, and the layer was put at the interface by hand. The potentials have no explicit long-range electrostatics. PET-MAD's energies favour large dipoles more than r²SCAN's do, so it probably exaggerates differences between layers. The slab's free faces can set its gap. The melt's height is fixed by an assumed volume for each oxide, which the added thickness mostly repeats.", "note": "This is one small glass. Its step scatters from glass to glass by 0.6 to 1.2 V, depending on the layer, so only the mean of many is a prediction. A state's shares are as the DFT code divides it among the atoms, and another division would give other shares.", "zero_of_the_shifts": "The blank only adds HfO₂ to HfO₂, which should shift nothing, yet its vacuum step lies 0.26 ± 0.05 V from that of the stack with no layer, for an unknown cause. So the zero of these shifts is unsure by about that much, and those from the blank were mostly more negative than the measured ones.", "threshold_shift_of_all_cells_V": {"mean": -1.077, "standard_error": 0.077, "cells": 126, "mean_from_the_stack_with_no_layer": -0.805}, "r2SCAN": {"vacuum_step_hafnia_less_silica_eV": -0.82, "slab_gap_eV": 4.305, "highest_filled_state_shares": {"O": 0.91, "Si": 0.0, "Hf": 0.05, "Li": 0.04, "Ba": 0.0}, "lowest_empty_state_shares": {"O": 0.46, "Si": 0.02, "Hf": 0.47, "Li": 0.04, "Ba": 0.01}, "threshold_shift_V": -0.75, "largest_force_left_eV_per_angstrom": 0.238, "dopants": {"Ba": {"effective_coordination_number": 5.66, "oxygen_bond_angstrom": 2.735, "share_of_its_oxygens_on_Si": 0.56, "share_of_its_oxygens_on_Hf": 0.44}, "Li": {"effective_coordination_number": 2.89, "oxygen_bond_angstrom": 2.0, "share_of_its_oxygens_on_Si": 0.67, "share_of_its_oxygens_on_Hf": 0.5}}, "Si_O_Si_bridges": 44, "oxygens_on_one_Si": 8, "O_O_bonds": 0}, "structure_from_the_learned_potentials": {"cell_angstrom": [10.5, 10.5, 28.0], "elements": "O Si Si O O Si Si O O Si O O O O O O Si Si O O O O O Si O O O O O Si O O Si Si Si O O O O O Si O Si O O Si O Si O O O O O O Si Si Si O Si O Si O O O O O Si Si Si O O O O O O O Hf O O Hf Hf O Hf O Hf O O Hf O O O Hf O O Hf O Hf O O Hf O O O O Hf O O O Hf Hf O O O Hf O Hf O Hf O O O Hf O Hf O Hf O O O Hf O O Hf O O Hf O Hf O O O Hf O O Li Li O O Li Ba Li O Li O Ba O Li", "tags": "0111011010010010000011001111000001011000110100110100011000110100110110001221211212112121121222211112112222122112222121112112211212111221221121221111111111111", "positions_angstrom": [[3.617, 1.126, 7.441], [10.263, 2.997, 11.33], [6.19, 8.802, 10.427], [4.692, 9.475, 13.386], [2.63, 7.328, 5.614], [6.513, 4.367, 11.09], [2.571, 1.432, 11.461], [6.095, 4.151, 5.851], [6.7, 4.09, 12.631], [1.507, 3.139, 6.237], [9.418, 0.23, 6.068], [1.788, 8.396, 9.932], [2.141, 4.634, 5.998], [0.182, 6.115, 6.06], [6.316, 2.976, 10.205], [10.441, 2.784, 5.904], [6.279, 2.517, 6.041], [1.749, 6.162, 6.39], [7.219, 9.412, 6.92], [8.988, 1.961, 7.991], [2.01, 10.397, 11.617], [10.3, 4.333, 10.332], [2.459, 2.173, 5.34], [8.832, 9.543, 7.02], [6.528, 0.854, 13.09], [10.238, 9.297, 11.366], [9.641, 6.798, 11.186], [0.757, 0.428, 9.426], [9.32, 8.074, 6.624], [2.61, 7.685, 8.71], [4.846, 8.746, 6.381], [6.202, 2.205, 7.64], [6.778, 5.261, 6.842], [9.012, 7.749, 14.534], [9.443, 6.507, 6.996], [9.464, 1.782, 10.503], [3.903, 1.367, 12.44], [1.699, 2.822, 7.832], [9.465, 6.393, 8.627], [7.808, 2.2, 5.59], [9.016, 8.243, 11.55], [3.11, 6.539, 11.641], [3.26, 8.761, 6.157], [7.823, 5.19, 10.521], [5.09, 1.649, 5.325], [9.194, 1.832, 6.366], [3.062, 1.676, 9.957], [1.047, 9.719, 10.486], [9.324, 9.931, 8.519], [5.149, 5.128, 10.678], [3.969, 6.852, 9.023], [2.619, 8.9, 7.635], [6.53, 4.688, 8.341], [7.788, 8.786, 10.663], [5.194, 0.209, 12.481], [3.077, 2.262, 8.468], [6.088, 8.315, 7.287], [6.265, 6.781, 6.797], [9.315, 5.624, 10.086], [9.501, 3.363, 12.688], [3.602, 1.123, 5.81], [1.331, 2.493, 11.733], [8.343, 5.433, 6.497], [1.749, 6.509, 7.998], [5.484, 7.588, 11.265], [9.527, 9.482, 18.421], [5.746, 3.326, 8.718], [9.712, 0.948, 9.1], [4.328, 6.502, 10.657], [5.972, 8.356, 8.92], [3.092, 10.142, 5.307], [4.138, 3.494, 8.568], [3.999, 0.812, 16.895], [0.348, 7.918, 20.669], [0.397, 9.669, 22.624], [6.776, 9.719, 18.976], [1.762, 9.667, 21.149], [2.838, 6.044, 15.161], [6.976, 7.899, 17.139], [7.011, 2.66, 21.168], [0.294, 7.89, 18.593], [5.6, 0.915, 20.679], [8.029, 2.649, 17.473], [6.746, 2.648, 19.042], [9.603, 4.411, 22.26], [1.516, 8.025, 17.032], [8.455, 9.665, 22.689], [0.125, 4.424, 18.496], [1.511, 0.849, 17.067], [8.123, 4.41, 20.881], [5.504, 10.181, 10.922], [7.011, 6.161, 21.167], [3.198, 9.665, 22.684], [8.457, 6.164, 22.689], [1.762, 2.666, 21.146], [1.48, 6.156, 18.996], [5.44, 7.916, 18.53], [4.233, 2.628, 18.708], [9.461, 2.697, 18.887], [7.014, 9.662, 21.163], [1.506, 9.689, 19.059], [4.246, 9.682, 18.907], [5.641, 2.66, 22.64], [5.596, 4.41, 20.681], [1.761, 6.167, 21.149], [2.877, 7.917, 20.865], [9.208, 4.253, 16.879], [8.126, 7.912, 20.876], [9.601, 7.913, 22.259], [5.306, 4.425, 18.554], [6.682, 4.305, 17.001], [5.597, 7.906, 20.681], [8.456, 2.66, 22.693], [9.603, 0.914, 22.258], [5.642, 6.159, 22.64], [2.842, 9.692, 17.478], [0.346, 4.416, 20.668], [5.348, 0.924, 18.533], [8.597, 9.114, 15.369], [8.195, 6.431, 15.092], [0.398, 2.666, 22.625], [2.781, 2.64, 17.158], [3.982, 4.438, 17.006], [4.344, 4.414, 22.262], [5.641, 9.663, 22.63], [2.843, 6.239, 17.119], [1.44, 4.446, 17.026], [2.88, 0.915, 20.863], [6.729, 0.967, 17.0], [4.345, 7.913, 22.262], [4.274, 6.226, 18.705], [6.785, 6.078, 18.962], [0.135, 0.944, 18.505], [2.876, 4.419, 20.865], [0.397, 6.164, 22.626], [7.96, 9.804, 17.21], [0.351, 0.92, 20.667], [4.346, 0.913, 22.26], [9.509, 6.369, 18.217], [1.457, 2.678, 18.934], [8.128, 0.913, 20.873], [7.868, 5.968, 17.094], [3.199, 2.666, 22.676], [3.199, 6.168, 22.681], [8.245, 4.79, 13.241], [7.674, 10.137, 13.917], [8.327, 8.235, 13.047], [4.049, 8.059, 16.961], [3.842, 1.52, 14.536], [0.797, 4.475, 14.538], [7.475, 2.369, 12.632], [0.016, 7.348, 14.271], [3.877, 4.451, 15.123], [9.207, 1.037, 16.999], [2.381, 7.999, 13.494], [2.812, 2.852, 15.176], [5.736, 7.954, 13.145]]}, "structure_after_r2SCAN": {"cell_angstrom": [10.5, 10.5, 28.0], "elements": "O Si Si O O Si Si O O Si O O O O O O Si Si O O O O O Si O O O O O Si O O Si Si Si O O O O O Si O Si O O Si O Si O O O O O O Si Si Si O Si O Si O O O O O Si Si Si O O O O O O O Hf O O Hf Hf O Hf O Hf O O Hf O O O Hf O O Hf O Hf O O Hf O O O O Hf O O O Hf Hf O O O Hf O Hf O Hf O O O Hf O Hf O Hf O O O Hf O O Hf O O Hf O Hf O O O Hf O O Li Li O O Li Ba Li O Li O Ba O Li", "tags": "0111011010010010000011001111000001011000110100110100011000110100110110001221211212112121121222211112112222122112222121112112211212111221221121221111111111111", "positions_angstrom": [[3.617, 1.126, 7.441], [10.35, 2.998, 11.309], [6.185, 8.761, 10.44], [4.981, 9.55, 13.419], [2.63, 7.328, 5.614], [6.561, 4.411, 11.126], [2.65, 1.461, 11.439], [6.095, 4.151, 5.851], [6.769, 4.208, 12.698], [1.507, 3.139, 6.237], [9.418, 0.23, 6.068], [1.889, 8.443, 9.949], [2.141, 4.634, 5.998], [0.182, 6.115, 6.06], [6.314, 3.027, 10.229], [10.441, 2.784, 5.904], [6.279, 2.517, 6.041], [1.749, 6.162, 6.39], [7.219, 9.412, 6.92], [8.988, 1.961, 7.991], [1.956, 10.484, 11.545], [10.375, 4.32, 10.292], [2.459, 2.173, 5.34], [8.832, 9.543, 7.02], [6.632, 1.036, 13.046], [10.224, 9.387, 11.043], [9.758, 6.802, 11.101], [0.856, 0.451, 9.207], [9.32, 8.074, 6.624], [2.61, 7.685, 8.71], [4.846, 8.746, 6.381], [6.202, 2.205, 7.64], [6.778, 5.261, 6.842], [9.632, 7.848, 14.123], [9.443, 6.507, 6.996], [9.618, 1.751, 10.472], [4.006, 1.311, 12.317], [1.699, 2.822, 7.832], [9.465, 6.393, 8.627], [7.808, 2.2, 5.59], [9.12, 8.26, 11.338], [3.034, 6.437, 11.61], [3.26, 8.761, 6.157], [7.888, 5.173, 10.527], [5.09, 1.649, 5.325], [9.194, 1.832, 6.366], [3.096, 1.648, 9.924], [1.106, 9.796, 10.332], [9.324, 9.931, 8.519], [5.205, 5.192, 10.734], [3.969, 6.852, 9.023], [2.619, 8.9, 7.635], [6.53, 4.688, 8.341], [7.773, 8.593, 10.573], [5.345, 0.267, 12.44], [3.077, 2.262, 8.468], [6.088, 8.315, 7.287], [6.265, 6.781, 6.797], [9.373, 5.603, 10.071], [9.543, 3.324, 12.636], [3.602, 1.123, 5.81], [1.459, 2.581, 11.717], [8.343, 5.433, 6.497], [1.749, 6.509, 7.998], [5.324, 7.674, 11.291], [10.816, 9.794, 17.882], [5.746, 3.326, 8.718], [9.773, 0.947, 9.051], [4.295, 6.511, 10.67], [5.972, 8.356, 8.92], [3.092, 10.142, 5.307], [4.138, 3.494, 8.568], [5.275, 1.156, 16.275], [1.604, 8.227, 20.074], [1.652, 9.978, 22.029], [8.014, 10.076, 18.423], [3.018, 9.977, 20.554], [4.2, 6.475, 14.488], [8.236, 8.198, 16.74], [8.267, 2.97, 20.573], [1.588, 8.201, 17.984], [6.856, 1.225, 20.084], [9.302, 2.934, 16.903], [7.995, 2.916, 18.458], [10.859, 4.721, 21.665], [2.738, 8.344, 16.327], [9.711, 9.974, 22.094], [1.393, 4.75, 17.89], [2.767, 1.161, 16.451], [9.378, 4.72, 20.286], [5.68, 10.217, 10.906], [8.267, 6.471, 20.572], [4.454, 9.975, 22.089], [9.713, 6.474, 22.094], [3.018, 2.976, 20.552], [2.762, 6.481, 18.38], [6.643, 8.24, 17.967], [5.459, 2.944, 18.104], [10.732, 2.993, 18.302], [8.27, 9.972, 20.568], [2.812, 9.976, 18.425], [5.491, 10.014, 18.264], [6.897, 2.97, 22.045], [6.851, 4.72, 20.086], [3.017, 6.477, 20.554], [4.133, 8.227, 20.27], [10.436, 4.581, 16.356], [9.381, 8.222, 20.281], [10.857, 8.223, 21.664], [6.531, 4.705, 17.969], [7.91, 4.533, 16.457], [6.853, 8.216, 20.086], [9.712, 2.97, 22.098], [10.859, 1.223, 21.663], [6.898, 6.468, 22.045], [4.114, 10.012, 16.805], [1.601, 4.725, 20.073], [6.605, 1.25, 17.936], [9.669, 9.276, 14.927], [8.77, 6.578, 14.685], [1.654, 2.976, 22.03], [4.009, 2.998, 16.538], [5.249, 4.77, 16.366], [5.6, 4.724, 21.666], [6.896, 9.972, 22.035], [4.128, 6.521, 16.492], [2.685, 4.81, 16.372], [4.135, 1.224, 20.268], [7.98, 1.25, 16.388], [5.6, 8.223, 21.666], [5.515, 6.523, 18.1], [8.01, 6.316, 18.422], [1.409, 1.247, 17.908], [4.131, 4.729, 20.27], [1.653, 6.474, 22.031], [9.218, 10.103, 16.723], [1.606, 1.23, 20.072], [5.601, 1.223, 21.665], [10.783, 6.704, 17.648], [2.71, 3.021, 18.31], [9.384, 1.222, 20.278], [9.068, 6.217, 16.664], [4.454, 2.975, 22.081], [4.454, 6.477, 22.086], [8.476, 4.925, 13.388], [7.915, 10.192, 13.692], [8.668, 8.415, 12.88], [5.31, 8.35, 16.367], [5.512, 1.893, 14.456], [2.117, 4.756, 13.726], [7.718, 2.516, 12.65], [0.556, 7.268, 13.765], [5.277, 4.703, 14.374], [10.476, 1.314, 16.428], [2.643, 8.454, 13.356], [4.1, 3.173, 14.595], [5.455, 7.689, 13.571]]}, "run_times": ["melt and quench of 2 cells with the learned potential PET-MAD, 64 runs (157 atoms): 1,957 to 4,808 s each on 4 vCPUs (AMD EPYC, Intel Xeon).", "r²SCAN relaxation, 126 runs (157 atoms): 85 to 944 s each on 16 vCPUs (AMD EPYC, Intel Xeon).", "HSE06 single point, 4 runs (157 atoms): 383 to 562 s each on 16 vCPUs (AMD EPYC)."]}